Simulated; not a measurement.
{"formula": "NiZrS2", "space_group": "Pnma", "property": "electric field gradients and quadrupole couplings", "method": {"name": "r²SCAN", "program": "our DFT code", "known_error": "In our tests on 74 crystals, 83 quadrupole couplings of various elements lay typically 10% from the measured ones, and within 25% four times in five, though small ones can be far off."}, "notes": ["The gradients are for atoms at rest. Vzz is the tensor's principal value of largest size. A coupling is the size of eQVzz/h, for the isotope's tabulated quadrupole moment Q (Stone, IAEA, INDC(NDS)-0833, 2021). A site's number counts its element's sites in the structure's order.", "The gradient at Ni is less sure than the known error says. In our repeats of gradients over 0.3 × 10²¹ V/m² that passed our other checks, our DFT code's and VASP's sizes differed by over a quarter at 17 of 48 sites of Ni and 12 of 44 of Ir, against 4% of all others."], "caution": "Some of these results are doubtful; see the notes after them.", "values": {"sites": {"Ni": {"Vzz_1e21_V_per_m2": 2.9, "asymmetry": 0.48, "isotope": "61Ni", "quadrupole_coupling_size_MHz": 11.3, "highest_NQR_line_MHz": 5.88}, "Zr": {"Vzz_1e21_V_per_m2": 1.45, "asymmetry": 0.68, "isotope": "91Zr", "quadrupole_coupling_size_MHz": 6.17, "highest_NQR_line_MHz": 1.72}, "S1": {"Vzz_1e21_V_per_m2": -3.97, "asymmetry": 0.09, "Vzz_axis": "at 65° to its shortest bond (to Ni)", "isotope": "33S", "quadrupole_coupling_size_MHz": 6.66, "highest_NQR_line_MHz": 3.34}, "S2": {"Vzz_1e21_V_per_m2": 4.64, "asymmetry": 0.3, "Vzz_axis": "towards a neighbouring Ni", "isotope": "33S", "quadrupole_coupling_size_MHz": 7.78, "highest_NQR_line_MHz": 3.95}}}, "structure": {"cell": {"a": 12.595, "b": 3.706, "c": 5.895}, "sites": [["Ni", "4c", 0.0382, 0.25, 0.1557], ["Zr", "4c", 0.3797, 0.25, 0.983], ["S", "4c", 0.0512, 0.25, 0.7634], ["S", "4c", 0.2087, 0.25, 0.2564]], "relaxed_in": "r²SCAN", "starting_structure": "a calculated one from the Open Quantum Materials Database"}, "ground_state": {"method": "r²SCAN", "program": "our DFT code", "energy_above_hull_meV_per_atom": 11, "magnetic_order": "none"}, "notes_on_the_results": {"notes": ["By Löwdin's projections, S1's p orbital along the axis of Vzz holds 1.59 electrons, and the two across it 1.54 each on average; S2's p orbital along the axis of Vzz holds 1.52 electrons, and the two across it 1.58 each on average. These counts move charge from anions to cations, so they compare only between sites with like neighbours, and to about 0.03 electron. In our tests an imbalance of under 0.2 electron followed the gradient poorly.", "At Ni and Zr, a coarser mesh of k-points may change the gradient by up to a quarter, or by 0.04 × 10²¹ V/m² where it is small.", "The remaining notes are on the crystal's structure and ground state.", "Another structure of this formula, one from our own calculations in space group P3m1, lies 11 meV per atom below the crystal.", "The ground state's bands, in r²SCAN, touch or overlap only slightly, and that functional can close a real gap."]}, "run_times": {"this_property": ["Our DFT code, r²SCAN single point with electric field gradients, 2 runs (16 atoms): 13 s (324 k-points) and 24 s (704 k-points) on 16 vCPUs (AMD EPYC).", "Our DFT code, r²SCAN single point (16 atoms, 324 k-points): 23 s on 16 vCPUs (AMD EPYC).", "Together these used 16 vCPU-minutes."]}}